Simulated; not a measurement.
{"step": "HI* → H* + I*", "covered_by": "CH2CHCH2*, 3 in the cell, or 3.0 a nm²", "face": "Rh(111)", "about": "Part of a network of reactions for the thermal atomic layer deposition of Rh on itself. The slab was cut from the crystal at rev-vdW-DF2's lattice (a = 3.811 Å), and is 6.6 Å thick, with its lowest 50% of atoms held. In rev-vdW-DF2's tests of this slab with Cl, CO and an adatom, a finer k-mesh than the energies' moved an energy of adsorption by up to 0.01 eV (0.6%), a wider cell (where the site was the same) by 0.04 eV (2.1%), and more held layers by 0.06 eV (3.0%), where the percentages are of those energies' mean size. The clean slab has no moment in rev-vdW-DF2, but r²SCAN+rVV10 has a magnetic state that is 3 meV an atom lower, which isn't used.", "method": "Plane-wave PAW DFT in our DFT code. rev-vdW-DF2 made the structures and vibrations, from starts that learned potentials proposed, and r²SCAN+rVV10, optB88-vdW and RPBE are single points on those structures. optB88-vdW is close kin to rev-vdW-DF2, so their agreement shows little. RPBE has no dispersion, so it binds large fragments too weakly, to the slab and to each other. A star marks what is adsorbed. Energies are electronic, with no zero-point energy unless they say so. PET-MAD ran with D3 dispersion. The slab is Rh64, with its lowest 32 atoms held, in a cell of 1.01 nm² by 22.5 Å, with a dipole correction. Its k-mesh is 2×2 shifted for structures and 3×3 shifted for energies, which are extrapolated from a Gaussian smearing of 0.2 eV. Each energy had a search for lower electronic states. rev-vdW-DF2's also tested for a magnet, and the other methods have spin only where it found one. In a bond or a structure the slab's atoms are marked (s) and the layer's (l), and z is from the slab's highest atom under the layer alone. Atoms count as bonded within 1.22 times the sum of their covalent radii plus 0.1 Å, and hollows of different stacking aren't told apart. Wavenumbers are with the slab held still, so by the reduced mass the stretch of a bond to one of its atoms is too low, by up to about half where that atom is much the lighter. The layer is held still too, so the stretch of a heavy atom's bond to one of its light atoms can be several times too low. The layer's copies are spectators, and whatever the equation names is added to them. Every structure has that same count, which stay whole on the slab but are arranged anew, and its energy is taken against the layer alone, as its own search arranged it, which needn't be the lowest way. What is added can squeeze the spectators into the rest of a small cell, which can cost more than on a wide face at this coverage. Only a metal atom that is added, bare or in a complex, may bond to spectators, and not if one of its ligands is their like. Any other bond to one counts as another species, and so as another step. Whether such a layer would form, or last at a process's temperature, isn't tested here. Each reactant and product is at its lowest found, in a cell of its own with the whole layer.", "the_layer_alone_in_rev-vdW-DF2": {"copies_by_their_bonds": {"C to 1 Rh (×3)": 3}}, "search": "The learned potential PET-MAD began 18 scans and 40 guesses with the bonds half made, tried tops in 80 further arrangements of the spectators, and refined the lowest. DFT tried 2 of its lowest paths, and a lower one may exist. Moves between sites, of the spectators too, are taken to be faster than the step.", "known_errors": ["Against 15 barriers of small molecules on Ru, Rh, Ir and NiAl, derived from measurements (three are those of functionals that match molecular beams, one of them RPBE), the mean absolute error was 0.41 eV (46% of the mean size) in rev-vdW-DF2, 0.50 (55%) in r²SCAN+rVV10, 0.35 (39%) in optB88-vdW and 0.16 (18%) in RPBE. On average rev-vdW-DF2 put the 7 from the gas 0.56 eV (77%) too low, the 5 splittings on the surface 0.29 eV (31%) too low and the 3 recombinations 0.28 eV (22%) too high. In rev-vdW-DF2, 29 differences between them of over 0.2 eV (0.87 on average) were 58% off, and 86% had the right sign. So rev-vdW-DF2 missed our pass mark (0.2 eV and 25%, with differences under 50% off and 85% right in sign). RPBE met it. Trends between faces are barely tested. No measured case had a halogen, a precursor or a large ligand, or was on Mo or a silicide.", "That check is of clean faces. Among spectators only two values were checked, water's binding among O on Ru and CO's barrier to burning among O on Rh (with 0.44 of a layer, against the measured 0.5), and the mean absolute error was 0.18 eV (20% of the mean size) in rev-vdW-DF2, 0.33 (37%) in r²SCAN+rVV10, 0.18 (21%) in optB88-vdW and 0.27 (30%) in RPBE. These are too few for a pass.", "A lower arrangement may exist. A fragment that is no step's reactant has seldom had such a start.", "Of 161 random states and tops on covered faces, a search twice as long from another seed found one lower by over 0.1 eV for 29 (18%), by 1.12 eV at most, and only a higher one for 25. It found one for 1 of the 2 that had none.", "In 14 random cases with no spin in the narrower cells, VASP's r²SCAN+rVV10 gave the saddles' heights over their two ends within 0.008 eV of this program's on average (1.0% of their mean size), and 0.04 eV at worst."], "outcome": "The top is a saddle that was converged on DFT's forces, with a negative curvature along its mode. DFT relaxations from its two sides gave the structures before and after it. Those could stop at 0.05 eV/Å, so either may be a shelf and no true minimum. The saddle's mode hardly changes the reacting I–H distance, so it's mainly another motion, such as a turn, a slide or an approach to the slab.", "top_above_the_reactants_eV": {"covered": {"rev-vdW-DF2": 0.12, "r²SCAN+rVV10": 0.13, "optB88-vdW": 0.08, "RPBE": -0.09, "range": "0.22 eV, 210% of their mean size (0.05 eV without RPBE)"}}, "top_above_the_free_molecule_eV": {"covered": {"rev-vdW-DF2": -0.51, "r²SCAN+rVV10": -0.64, "optB88-vdW": -0.55, "RPBE": 0.23, "range": "0.87 eV, 180% of their mean size (0.13 eV without RPBE)", "signs": "differ, but only by RPBE's"}}, "top_above_the_products_eV": {"covered": {"rev-vdW-DF2": 2.16, "r²SCAN+rVV10": 2.43, "optB88-vdW": 2.03, "RPBE": 1.77, "range": "0.66 eV, 31% of their mean size (0.40 eV without RPBE)"}}, "reaction_energy_eV": {"covered": {"rev-vdW-DF2": -2.03, "r²SCAN+rVV10": -2.3, "optB88-vdW": -1.94, "RPBE": -1.86, "range": "0.44 eV, 22% of their mean size (0.36 eV without RPBE)", "signs": "agree"}, "clean": {"rev-vdW-DF2": -2.03, "r²SCAN+rVV10": -2.27, "optB88-vdW": -1.93, "RPBE": -1.83}}, "rates": {"about": "By transition-state theory, at kT/h over the highest in free energy of the top and the two sides, with no tunnelling, diffusion or count of equivalent paths. Where two fragments meet, a constant is per site, and is to be multiplied by both coverages. The adsorbate's atoms vibrate harmonically on a rigid slab, with imaginary modes and those under 50 cm⁻¹ raised to that, which understates the entropy of what is loosely bound. They leave out the layer's own vibrations and the entropy of its arrangements.", "°C": [200, 300, 400], "forward": {"rev-vdW-DF2_zero_point_change_to_the_top_eV": -0.03, "rev-vdW-DF2_prefactor_over_the_top_at_300_°C_per_s": "9.5e+11", "log10_rate_constant_per_s": {"rev-vdW-DF2": [11.0, 11.2, 11.3], "r²SCAN+rVV10": [10.9, 11.1, 11.2], "optB88-vdW": [11.4, 11.5, 11.6], "RPBE": [13.0, 13.0, 12.9], "range": [2.1, 1.9, 1.7], "range_without_RPBE": [0.5, 0.4, 0.4]}}, "backward": {"rev-vdW-DF2_zero_point_change_to_the_top_eV": -0.07, "rev-vdW-DF2_prefactor_over_the_top_at_300_°C_per_s": "9.9e+12", "log10_rate_constant_per_s": {"rev-vdW-DF2": [-9.3, -5.3, -2.5], "r²SCAN+rVV10": [-12.2, -7.7, -4.6], "optB88-vdW": [-7.9, -4.2, -1.6], "RPBE": [-5.4, -1.9, 0.4], "range": [6.8, 5.8, 5.0], "range_without_RPBE": [4.3, 3.5, 3.0]}}, "from_the_gas": {"about": "Of an ideal gas that is trapped at every collision, and then either leaves or takes this step, on 15 sites a nm². It assumes a free way to where the path begins, which may be a ready hole in the layer, so the real chance may be orders of magnitude lower.", "collisions_per_site_and_s_at_10_Pa": [7100.0, 6500.0, 6000.0], "log10_chance_per_collision_if_the_way_in_is_free": {"rev-vdW-DF2": [0.0, 0.0, 0.0], "r²SCAN+rVV10": [0.0, 0.0, 0.0], "optB88-vdW": [0.0, 0.0, 0.0], "RPBE": [-5.1, -4.4, -4.0], "range": [5.1, 4.4, 4.0], "range_without_RPBE": [0.0, 0.0, 0.0]}}}, "in_rev-vdW-DF2": {"apart": {"HI*": "I to 3 Rh", "H*": "H to 3 Rh", "I*": "I to 3 Rh"}, "along_the_path": {"before": {"eV_against_the_top_on_the_structures_mesh": -0.03, "parting_I1–H2_Å": 1.93, "bonded": "H to 1 Rh"}, "top": {"eV_against_the_top_on_the_structures_mesh": 0.0, "parting_I1–H2_Å": 1.99, "bonded": "H to 1 Rh"}, "after": {"eV_against_the_top_on_the_structures_mesh": -0.85, "parting_I1–H2_Å": 2.69, "bonded": "I to 1 Rh; H to 3 Rh"}}, "at_the_top": {"bonds_to_the_slab_Å": {"H2–Rh(s)": [1.73]}, "own_bonds_Å": {"I1–H2": 1.99}, "bader_charge_e": -0.28, "bader_charges_e": {"I1": -0.26, "H2": -0.02}, "work_function_eV": {"the_layer_alone": 4.13, "with_it": 4.87}, "wavenumbers_cm-1": "93i 50 59 287 315 1065", "to_the_nearest_spectators_Å": ["I1–H(l) 2.74", "I1–H(l) 2.82", "I1–H(l) 2.85"], "structure_Å": "I1 0.00 0.00 3.41; H2 0.54 -0.01 1.50; Rh(s) -0.11 -0.01 -0.10; H(l) 1.68 -1.93 2.42; H(l) 0.53 2.57 2.38; H(l) -2.59 -0.63 2.39"}}, "notes": ["On the clean face's lowest proposed path DFT found no saddle, as it only falls towards the products, so there is no top to compare.", "Where a top lies below the reactants or the products, the barrier is only the rise to the higher of those.", "In RPBE the reactant lies above the free molecule at this structure, so barriers and rates from that state mean little there."], "doubts": ["The barrier to getting through the layer from the gas has no estimate here, and may be what limits this step.", "Some of these results are doubtful; see the notes after them."], "notes_on_the_results": {"doubts": ["In rev-vdW-DF2 1 of 6 starts of HI* didn't stay as they were. The lowest of those became H* + I*, 1.10 eV below the given state, which may be short-lived.", "In rev-vdW-DF2 1 of 2 starts of HI* on the clean face didn't stay as they were. The lowest of those became H* + I*, 1.99 eV below the given state, which may be short-lived."]}, "run_times": ["a search for a fragment's layers with the learned potential PET-MAD (136 atoms): 3,012 s on 16 vCPUs (AMD EPYC).", "anneals by molecular dynamics, and relaxations with a learned potential, and not DFT (88 atoms): 107 s on one shared H100.", "relaxations with a learned potential, and not DFT (88 atoms): 1 s on one shared H100.", "rev-vdW-DF2 relaxation of a slab in our DFT code, 4 runs (88 atoms): 83 to 105 s each on 16 vCPUs (AMD EPYC).", "rev-vdW-DF2 single point on a slab in our DFT code, with a search for lower electronic states, 4 runs (88 to 90 atoms): 24 to 976 s each on 16 vCPUs (AMD EPYC, Intel Xeon).", "a search for a fragment's poses with the learned potential PET-MAD (66 atoms): 242 s on 16 vCPUs (AMD EPYC).", "a search for a step's saddles with the learned potential PET-MAD, 2 runs (66 to 90 atoms): 1,317 to 1,717 s each on 16 vCPUs (AMD EPYC).", "a search for a fragment's poses among spectators with the learned potential PET-MAD (90 atoms): 362 s on 16 vCPUs (Intel Xeon).", "rev-vdW-DF2 search for a saddle and its ends in our DFT code, with the learned potential PET-MAD choosing the steps (90 atoms): 525 s on 16 vCPUs (AMD EPYC).", "r²SCAN+rVV10 single point on a slab in our DFT code, with a search for lower electronic states, 2 runs (88 to 90 atoms): 127 to 148 s each on 16 vCPUs (AMD EPYC).", "optB88-vdW single point on a slab in our DFT code, with a search for lower electronic states, 2 runs (88 to 90 atoms): 74 to 168 s each on 16 vCPUs (AMD EPYC, Intel Xeon).", "RPBE single point on a slab in our DFT code, with a search for lower electronic states, 2 runs (88 to 90 atoms): 41 to 83 s each on 16 vCPUs (AMD EPYC, Intel Xeon).", "rev-vdW-DF2 force constants of an adsorbate by finite differences in our DFT code (90 atoms): 175 s on 16 vCPUs (AMD EPYC)."]}